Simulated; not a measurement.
{"formula": "CeCuOS", "space_group": "P4/nmm", "property": "electric field gradients and quadrupole couplings", "method": {"name": "r²SCAN", "program": "dft", "known_error": "In our tests on 74 crystals, none a known magnet or with a U, 83 quadrupole couplings lay typically 10% from the measured ones, but small ones can be far off, and in four salts with nearly degenerate d orbitals Fe's Mössbauer splittings were mostly 1.6 to 3 times too large."}, "notes": ["The gradients are for atoms at rest. Vzz is the tensor's principal value of largest size. A coupling is the size of eQVzz/h, for the isotope's tabulated quadrupole moment Q (Stone, IAEA, INDC(NDS)-0833, 2021).", "Spin–orbit coupling is left out, which can move the gradients at and beside Ce. In our tests it moved some heavy elements' by next to nothing, and Bi's in Bi₂Se₃ by over half.", "The gradients are those of the magnetic state, whose order, uneven filling of the orbitals or slight distortion can give a site a gradient or an asymmetry that the structure's symmetry forbids. Where it makes a site's atoms differ, the largest is given. An NQR line leaves out the hyperfine field of that order, which would split it.", "The remaining notes are on the crystal's structure and ground state.", "r²SCAN leaves the 4f electron of trivalent Ce at the Fermi level, which can make an insulator a metal. A partly filled 4f shell has several states in r²SCAN, and a calculation can end in one that is up to 0.1 eV per atom above the lowest. r²SCAN binds monovalent Cu in oxides too weakly against divalent Cu and the metal, by about 0.1 eV for each Cu atom in our test against measurement. So it makes Cu₂O unstable against CuO and Cu, though the real one is stable.", "Beside the open 4f shell of trivalent Ce, Eu or Yb, the gap in r²SCAN usually opens at the 4f levels, and was 4 to 8 times too narrow in our tests on five oxides.", "r²SCAN can choose the wrong magnetic order, or give one to a crystal that really has none."], "caution": "The crystal's structure or ground state is in some doubt; see the notes after the results.", "structure": {"origin_choice": 2, "cell": {"a": 3.939, "c": 8.476}, "sites": [["Ce", "2c", 0.25, 0.25, 0.3522], ["Cu", "2a", 0.75, 0.25, 0], ["O", "2b", 0.75, 0.25, 0.5], ["S", "2c", 0.25, 0.25, 0.8381]], "relaxed_in": "r²SCAN", "starting_structure": "a calculated one from the Materials Project"}, "values": {"sites": {"Ce": {"Vzz_1e21_V_per_m2": null}, "Cu": {"Vzz_1e21_V_per_m2": 0.7, "asymmetry": 0.2, "Vzz_axis": "at 45° to its shortest bond (to S)", "isotope": "63Cu", "quadrupole_coupling_size_MHz": 3.7, "highest_NQR_line_MHz": 1.86}, "O": {"Vzz_1e21_V_per_m2": 0.89, "asymmetry": 0.5, "isotope": "17O", "quadrupole_coupling_size_MHz": 0.554, "highest_NQR_line_MHz": 0.159}, "S": {"Vzz_1e21_V_per_m2": -1.1, "asymmetry": 0.23, "isotope": "33S", "quadrupole_coupling_size_MHz": 1.85, "highest_NQR_line_MHz": 0.933}}}, "ground_state": {"method": "r²SCAN", "program": "dft", "energy_above_hull_meV_per_atom": 47, "magnetic_order": "ferromagnetic", "kind_of_order_is_decided_in_this_method": false}, "notes_on_the_results": {"notes": ["In 10²¹ V/m², Vzz comes out as +4.51 (asymmetry 0.70) at Ce. That isn't given as a value, since the f shell may be partly filled, and this calculation can't be relied on for which of its orbitals are filled.", "By Löwdin's projections, Cu's d orbitals hold 9.82 electrons, and dxy + dx²−y² − (dxz + dyz)/2 − dz² is +0.01, with z along the axis of Vzz. These counts move charge from anions to cations, so they compare only between sites with like neighbours, and to about 0.03 electron. A positive imbalance makes Vzz more positive, but uneven p orbitals, which aren't counted, often outweigh it.", "The remaining notes are on the crystal's structure and ground state.", "The magnetic order is undecided, since an order that lay near or below parallel spins in rougher runs has no final run on this structure.", "A distortion to a lower symmetry shifts atoms by up to 0.02 Å, which is averaged out in the structure that is given."]}, "run_times": {"this_property": ["r²SCAN single point with electric field gradients (16 atoms, 168 k-points, spin-polarised): 6.8 min on 16 vCPUs (AMD EPYC).", "r²SCAN single point (16 atoms, 168 k-points, spin-polarised): 6.2 min on 16 vCPUs (AMD EPYC).", "Together these used 3.5 vCPU-hours."]}}